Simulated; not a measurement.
{"formula": "Cu6SnWSe8", "space_group": "F-43m", "property": "phonon spectrum", "method": {"name": "harmonic phonons by finite displacements in r²SCAN", "program": "The DFT code for the forces and phonopy 4.13 for the interpolation, with our own scripts for the force constants and sums", "known_error": "In our tests of r²SCAN on insulators without moments, the highest optical frequency at Γ, without any longitudinal shift, was typically 1.3% from the measured one (91 crystals) and the entropy at 298 K 1.2% (62), with nine in ten within about 6 and 4%, but one soft polar mode was 30% too low."}, "notes": ["The force constants are from frozen waves at 3 distinct wavevectors, on a superlattice that is at least 15 Å across.", "The LO–TO splitting is from Born charges and ε∞ found by perturbation theory with r²SCAN.", "The sums over the modes are given whether or not the crystal survives to each temperature, and leave out anharmonicity and thermal expansion.", "An instability between the calculated wavevectors could be missed, as could a weak one to a uniform strain.", "The Debye temperature is that of a Debye spectrum with the same mean frequency, and can lie far from the usual one, which rests on the sound waves.", "The dispersion's lines are in the reciprocal axes of the conventional cell, and run from Γ up to the wave that doubles the primitive cell. A point with * is interpolated, which is least sure for the lowest branches, and can make a real mode imaginary. At ζ = 0 the longitudinal modes have their shift for that direction.", "The values leave out spin–orbit coupling.", "The remaining notes are on the crystal's structure and ground state.", "r²SCAN puts Cu's and Ag's filled d levels too high, so such a compound's gap is typically 0.6 to 1.1 eV too narrow, and can close."], "caution": "The crystal's structure or ground state is in some doubt; see the notes after the results.", "values": {"has_imaginary_modes": false, "highest_frequency_cm-1": 288, "optical_frequencies_at_gamma_cm-1": [45, 45, 45, 58, 58, 58, 70, 70, 70, 85, 85, 107, 107, 107, 136, 136, 136, 148, 148, 148, 161, 178, 178, 184, 184, 184, 186, 186, 186, 189, 189, 189, 195, 195, 195, 195, 195, 199, 222, 222, 222, 261, 288, 288, 288], "frequencies_at_zone_boundary_cm-1": {"L": [31, 31, 50, 50, 56, 62, 62, 63, 66, 75, 75, 89, 90, 90, 103, 111, 111, 130, 131, 131, 136, 136, 145, 152, 176, 176, 180, 180, 182, 183, 189, 190, 190, 190, 190, 194, 195, 196, 196, 198, 198, 222, 222, 238, 261, 286, 286, 288], "X": [42, 42, 46, 58, 58, 59, 69, 69, 77, 77, 78, 85, 89, 101, 102, 102, 113, 130, 130, 130, 135, 139, 143, 143, 169, 178, 180, 180, 184, 186, 187, 187, 187, 192, 192, 194, 195, 195, 196, 198, 201, 221, 221, 242, 261, 286, 286, 287]}, "dispersion_cm-1": {"(ζ, 0, 0)": {"ζ = 0": [0, 0, 0, 45, 45, 45, 58, 58, 58, 70, 70, 70, 85, 85, 107, 107, 109, 136, 136, 136, 148, 148, 149, 161, 178, 178, 184, 184, 184, 186, 186, 187, 189, 189, 189, 195, 195, 195, 195, 197, 199, 223, 223, 228, 261, 288, 288, 288], "ζ = 1/2*": [28, 28, 46, 46, 55, 55, 62, 62, 69, 71, 71, 74, 85, 91, 105, 105, 113, 133, 133, 135, 139, 146, 146, 152, 172, 182, 182, 182, 185, 186, 187, 187, 190, 191, 191, 191, 195, 195, 196, 197, 199, 222, 222, 236, 261, 287, 287, 287], "ζ = 1": [42, 42, 46, 58, 58, 59, 69, 69, 77, 77, 78, 85, 89, 101, 102, 102, 113, 130, 130, 130, 135, 139, 143, 143, 169, 178, 180, 180, 184, 186, 187, 187, 187, 192, 192, 194, 195, 195, 196, 198, 201, 221, 221, 242, 261, 286, 286, 287]}, "(ζ, ζ, 0)": {"ζ = 0": [0, 0, 0, 45, 45, 45, 58, 58, 58, 70, 70, 70, 85, 85, 107, 107, 109, 136, 136, 136, 148, 148, 149, 161, 178, 178, 184, 184, 184, 186, 186, 187, 189, 189, 189, 195, 195, 195, 195, 197, 199, 223, 223, 228, 261, 288, 288, 288], "ζ = 1/2*": [31, 41, 53, 54, 54, 56, 63, 68, 68, 72, 75, 81, 90, 90, 105, 109, 111, 130, 132, 132, 136, 141, 143, 151, 175, 176, 180, 182, 183, 186, 186, 189, 190, 190, 190, 193, 195, 197, 197, 197, 198, 222, 222, 237, 261, 286, 286, 288], "ζ = 1": [42, 42, 46, 58, 58, 59, 69, 69, 77, 77, 78, 85, 89, 101, 102, 102, 113, 130, 130, 130, 135, 139, 143, 143, 169, 178, 180, 180, 184, 186, 187, 187, 187, 192, 192, 194, 195, 195, 196, 198, 201, 221, 221, 242, 261, 286, 286, 287]}, "(ζ, ζ, ζ)": {"ζ = 0": [0, 0, 0, 45, 45, 45, 58, 58, 58, 70, 70, 70, 85, 85, 107, 107, 109, 136, 136, 136, 148, 148, 149, 161, 178, 178, 184, 184, 184, 186, 186, 187, 189, 189, 189, 195, 195, 195, 195, 197, 199, 223, 223, 228, 261, 288, 288, 288], "ζ = 1/4*": [21, 21, 45, 50, 50, 50, 59, 59, 69, 70, 73, 73, 87, 87, 108, 108, 108, 134, 134, 134, 143, 143, 147, 156, 177, 177, 182, 182, 183, 187, 188, 188, 189, 190, 190, 193, 195, 195, 196, 197, 197, 222, 222, 234, 261, 287, 287, 288], "ζ = 1/2": [31, 31, 50, 50, 56, 62, 62, 63, 66, 75, 75, 89, 90, 90, 103, 111, 111, 130, 131, 131, 136, 136, 145, 152, 176, 176, 180, 180, 182, 183, 189, 190, 190, 190, 190, 194, 195, 196, 196, 198, 198, 222, 222, 238, 261, 286, 286, 288]}}, "density_of_states": {"bin_width_cm-1": 20, "percent_of_modes": [0, 3, 9, 12, 6, 6, 9, 5, 5, 30, 0, 6, 0, 2, 6]}, "mean_frequency_cm-1": 150, "mean_frequency_by_element_cm-1": {"Cu": 132, "Sn": 140, "W": 161, "Se": 163}, "debye_temperature_of_the_mean_frequency_K": 287, "widest_gap_cm-1": 25, "branch_groups": [{"branches": 17, "range_cm-1": [0, 116], "kinetic_energy_percent": {"Cu": 43, "Se": 42}}, {"branches": 7, "range_cm-1": [127, 161], "kinetic_energy_percent": {"Cu": 64, "Se": 21, "W": 13}}, {"branches": 17, "range_cm-1": [169, 201], "kinetic_energy_percent": {"Se": 64, "Cu": 35}}, {"branches": 3, "range_cm-1": [221, 242], "kinetic_energy_percent": {"Se": 59, "Sn": 40}}, {"branches": 1, "range_cm-1": [261, 261], "kinetic_energy_percent": {"Se": 93}}, {"branches": 3, "range_cm-1": [286, 288], "kinetic_energy_percent": {"Se": 60, "W": 34}}], "zero_point_energy_meV_per_atom": 27.9, "vibrational_free_energy_meV_per_atom": {"50 K": 27, "100 K": 22, "200 K": 0, "298 K": -33, "600 K": -179, "1000 K": -431}, "vibrational_entropy_J_per_K_mol_atoms": {"50 K": 5.1, "100 K": 14.0, "200 K": 27.8, "298 K": 37.1, "600 K": 54.0, "1000 K": 66.7}, "isochoric_heat_capacity_J_per_K_mol_atoms": {"50 K": 8.7, "100 K": 16.9, "200 K": 22.3, "298 K": 23.7, "600 K": 24.6, "1000 K": 24.8}, "isochoric_specific_heat_at_298_K_J_per_g_K": 0.288, "mean_on_site_force_constant_N_per_m": {"Cu": 77, "Sn": 177, "W": 381, "Se": 146}, "rms_displacement_along_one_axis_at_298_K_Å": {"Cu": 0.125, "Sn": 0.098, "W": 0.089, "Se": 0.104}, "rms_displacement_along_one_axis_at_0_K_Å": {"Cu": 0.051, "Sn": 0.038, "W": 0.031, "Se": 0.042}}, "structure": {"cell": {"a": 11.293}, "sites": [["Cu", "24f", 0.2468, 0, 0], ["Sn", "4c", 0.25, 0.25, 0.25], ["W", "4a", 0, 0, 0], ["Se", "16e", 0.3816, 0.3816, 0.3816], ["Se", "16e", 0.8775, 0.8775, 0.8775]], "relaxed_in": "r²SCAN", "starting_structure": "a calculated one from the Open Quantum Materials Database"}, "ground_state": {"method": "r²SCAN", "program": "dft", "energy_above_hull_meV_per_atom": 0, "magnetic_order": "none"}, "notes_on_the_results": {"notes": ["The optical frequencies at Γ are without the shift of the longitudinal modes, which takes none above the highest.", "The zone's boundary is listed only where a wave doubles the cell. The softest mode there has 46% of its kinetic energy on Se, 32% on Cu and 17% on W, and moves the atoms mostly across the wavevector. Se moves furthest.", "The remaining notes are on the crystal's structure and ground state.", "The ground state's band edges weren't searched for again with spin–orbit coupling, so its gap with that may be too wide."]}, "run_times": {"this_property": ["r²SCAN single point (16 atoms, 6×6×6 k-mesh): 63 s on 4 vCPUs (AMD EPYC).", "r²SCAN single point, 26 runs: from 58 s (16 atoms, 6×6×6 k-mesh) to 3.5 min (32 atoms, 108 k-points) on 16 vCPUs (AMD EPYC), summing to 51 min.", "r²SCAN DFPT permittivity and Born charges with their ground state (16 atoms, 5×5×5 k-mesh, further k-points of its own for the field's response): 83 s on 16 vCPUs (AMD EPYC).", "phonopy, phonon spectrum and thermal properties from given force constants (16 atoms): 3 s on 4 vCPUs (AMD EPYC).", "phonopy, phonon density of states from given force constants (16 atoms): 2 s on 4 vCPUs (AMD EPYC).", "phonopy, phonon dispersion from given force constants (16 atoms): 2 s on 4 vCPUs (AMD EPYC).", "Together these used 14 vCPU-hours."]}}